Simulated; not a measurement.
{"property": "core-level binding energies and their shifts (XPS)", "surface": "amorphous SiO₂ with 4.1 OH per nm²", "species": "SiMe3(OMe) (methoxytrimethylsilane), adsorbed whole. No atom of it is within bonding distance of the surface. It accepts 1 hydrogen bond.", "structure_from": "r²SCAN+rVV10 in our DFT code relaxed it, after a search with a learned potential. It's the lowest structure found in which the adsorbate stays whole, and its reactions, which may lead lower, weren't searched for. In that functional it lies at -1.04 eV from the clean slab and the free adsorbate.", "series": ["Core levels after adsorption of trimethylsilyl compounds, Me3SiX, on amorphous SiO₂ with 4.1 OH per nm², changing the group X", "Core levels after adsorption of SiMe3(OMe) on hydroxylated amorphous oxides, changing the oxide", "Core levels after adsorption of SiMe3(OMe) on hydroxylated SiO₂, changing its form and face", "Core levels after adsorption of SiMe3(OMe) on the metals, nitrides and oxides that meet in selective deposition, changing the surface", "Core levels after adsorption of SiMe3(OMe) on amorphous SiO₂, changing how the surface is ended"], "slab": "The slab was cut from a glass that the learned potential PET-MAD-S 1.6 quenched from the melt, and that r²SCAN+rVV10 relaxed to zero stress. Its lower part is held, and the cut bonds there are capped with H or OH. That potential chose which silanols to condense, and annealed the top, and r²SCAN+rVV10 then chose among several forms. Here its cell has 61 O, 30 Si, 24 H and 4 C in all, on 1.45 nm², which makes 0.69 of the added species per nm². This is one patch of 1.5 nm² of one glass, whose sites differ from each other and from other patches'. It has strained small rings, and hollows about 5 Å deep. The clean face is metastable, as a rearranged form of a slab of 101 atoms lies about 1.6 eV lower in r²SCAN+rVV10.", "definition": "A binding energy is the energy that takes one electron out of that atom's core shell, with the other electrons relaxed and the nuclei held, as in the main line of an X-ray photoelectron spectrum (XPS). It counts from the clean face's vacuum level, with the substrate's own lines held where they are on the clean face, as spectra are aligned in practice. A measured spectrum counts from the sample's Fermi level, and so lies several eV lower, so it's the distances between the lines here, the substrate's included, that compare with one. A shift is this line less the other, so that a positive one is a higher binding energy. Its initial-state part is the change in the depth of the shell's Kohn–Sham level without a hole, and its final-state part is the rest, which is negative where the hole is better screened. Satellites, multiplets and vibrations are left out.", "method": "Plane-wave PAW DFT in VASP 6.6.1, in r²SCAN, HSE06 and PBEsol, all on that one structure, with a cutoff of 450 eV, real-space projectors, Gaussian smearing of 0.05 eV, the Γ point, and the Coulomb kernel cut off across the vacuum. The PAW files are O, Si_GW, H and C. Each energy is the difference of two self-consistent total energies, with and without the hole (ΔSCF). The hole is spherical and has no spin, and the rest of the core is frozen. The runs have no spin. The electron leaves the slab. Our own classical correction turns the thin slab, with a hole in every cell, into a thick solid with one hole. It treats the hole as a charge in a layered dielectric (after Komsa and Pasquarello, Phys. Rev. Lett. 110, 095505, 2013), whose permittivity is the slab's own answer to a field in r²SCAN. With a hole the bands' fillings are held, with few or no empty bands, so VASP's warnings of too few bands and of their order are expected. The energy is minimised until a step gains under 3 meV, or for at most 16 steps (twice, if those still gain over 30), in PBEsol from the ground state's orbitals, and then in each other functional from the last one's. That aims at the state which grows out of the ground state, though where the hole pulls an empty level down, electrons can drift into it. Charges are Bader's, from critic2, and count the hole's own. They're only a rough guide to a shift, since a hole makes its atom's basin swell, and the border between two atoms of one element moves easily. So a species' gain of Bader electrons overstates what the hole draws from the slab, most of all where its atom is bonded to the surface. A bond here is a distance within about 0.4 Å of the sum of two covalent radii.", "scale": "The calculation gives only differences, so each functional is made to match one measured line of each element, which no shift depends on: Si 2p3/2 at 107.1 eV in SiH4 gas (our estimate from the 107.3 eV that Ozaki et al., 2016 give for Si 2p, which we take for the doublet's centre); O 1s at 539.9 eV in H2O gas (as given by Ozaki et al., 2016); C 1s at 290.84 eV in CH4 gas (as given by Wang and Chong, 2025).", "known_errors": "Our lab check was on OH, water and small molecules on oxides, half of them on TiO₂. r²SCAN missed 14 measured shifts between two lines of one element in one sample by 0.30 eV on average, or 11% of their mean size (HSE06 by 0.31 eV and PBEsol by 0.29 eV), and by 1.1 at most, and had the right sign in 14 of the 14 of 0.2 eV or more. It missed 4 distances between lines of unlike elements by 0.34 eV on average, or 0.16% (HSE06 by 0.26 eV and PBEsol by 0.53 eV), and by 0.5 at most. That met our own marks. It had no case like this one, with such a species on this sort of substrate, so these values' errors may be larger. On the molecules by which we chose the PAW files, r²SCAN's shifts differed on average from those of all-electron PySCF, whose whole core relaxes, by 0.18 eV for Si (7%; 6 molecules; 0.11 eV in the final-state part alone), 0.03 eV for O (2%; 8 molecules; 0.05 eV in the final-state part alone) and 0.05 eV for C (1%; 10 molecules; 0.03 eV in the final-state part alone). In tests on a few insulators and semiconductors, a line moved by 0.03 eV on average and 0.16 at most with the holes twice as far apart, at the same coverage (21 holes, in PBEsol); by 0.03 eV on average and 0.10 at most with a thicker slab (9 holes, in PBEsol); by 0.01 eV on average and 0.08 at most with a finer k-mesh (15 holes, in PBEsol); by 0.03 eV on average and 0.13 at most with a cutoff of 600 eV and exact projectors (9 holes, in r²SCAN). Between our thin slabs of one compound, the distance of the substrate's own lines from each other varies by up to about 0.4 eV (0.7 in SrTiO₃). No shift of a surface species from a free molecule was checked against measurements, and such a one also has the error of the face's vacuum level. The lines are for this coverage, and include the field of the species in the other cells. In three PBEsol tests outside metals, a quarter of the coverage moved a line by 0.14 to 0.37 eV, or 14 to 27% of the species' change to the vacuum level. A line also depends on its structure: bonds 0.02 Å shorter moved one molecule's Hf 4f by 0.22 eV.", "substrate": {"about": "Its own lines are of a hole on one atom near the clean slab's middle, which is only 5 Å under its outermost atoms, moved by their initial-state shifts to the mean of that element's atoms there.", "binding_energy_eV": {"Si 2p3/2": {"r²SCAN": 108.86, "HSE06": 108.91, "PBEsol": 108.59}, "O 1s": {"r²SCAN": 538.2, "HSE06": 538.17, "PBEsol": 538.16}}, "standard_deviation_of_those_atoms'_levels_in_r²SCAN_eV": {"Si": 0.18, "O": 0.16}, "electronic_permittivity_in_the_slab's_middle_in_r²SCAN": 2.3, "change_of_the_vacuum_level_from_the_clean_face's_in_r²SCAN_eV": -0.08}, "lines": [{"line": "Si 2p3/2", "atom": "Si1", "which_is": "Si in SiMe3(OMe) (which has no bond to the surface), bonded to O and 3 C", "atoms_like_it_with_itself": 1, "bond_lengths_ang": {"O": [1.69], "C": [1.86, 1.86, 1.86]}, "height_over_the_clean_face's_outermost_heavy_atom_ang": 0.1, "binding_energy_eV": {"r²SCAN": 106.12, "HSE06": 106.13, "PBEsol": 106.05}, "shifts": [{"from": "the substrate's own line", "eV": {"r²SCAN": -2.74, "HSE06": -2.78, "PBEsol": -2.53}, "initial-state_part_in_r²SCAN_eV": -2.5, "final-state_part_in_r²SCAN_eV": -0.24}, {"from": "free SiMe3(OMe)'s Si bonded to O and 3 C", "eV": {"r²SCAN": -0.2, "HSE06": -0.21, "PBEsol": -0.25}, "initial-state_part_in_r²SCAN_eV": 0.5, "final-state_part_in_r²SCAN_eV": -0.7}], "in_r²SCAN": {"bader_charge_without_and_with_the_hole_e": [2.89, 2.17], "species'_gain_of_bader_electrons_with_the_hole": 0.06, "correction_for_the_hole's_images_already_included_eV": 2.37}}, {"line": "O 1s", "atom": "O2", "which_is": "O in SiMe3(OMe) (which has no bond to the surface), bonded to C and Si", "atoms_like_it_with_itself": 1, "bond_lengths_ang": {"C": [1.43], "Si": [1.69]}, "hydrogen_bonds": ["accepted from O, 1.72 Å from the H"], "height_over_the_clean_face's_outermost_heavy_atom_ang": -0.4, "binding_energy_eV": {"r²SCAN": 537.7, "HSE06": 537.65, "PBEsol": 537.74}, "shifts": [{"from": "the substrate's own line", "eV": {"r²SCAN": -0.51, "HSE06": -0.52, "PBEsol": -0.42}, "initial-state_part_in_r²SCAN_eV": -0.39, "final-state_part_in_r²SCAN_eV": -0.12}, {"from": "free SiMe3(OMe)'s O bonded to C and Si", "eV": {"r²SCAN": 0.12, "HSE06": 0.1, "PBEsol": 0.06}, "initial-state_part_in_r²SCAN_eV": 1.05, "final-state_part_in_r²SCAN_eV": -0.93}], "in_r²SCAN": {"bader_charge_without_and_with_the_hole_e": [-1.38, -0.79], "species'_gain_of_bader_electrons_with_the_hole": 0.09, "correction_for_the_hole's_images_already_included_eV": 2.31}}, {"line": "C 1s", "atom": "C3", "which_is": "C in SiMe3(OMe) (which has no bond to the surface), bonded to 3 H and Si", "atoms_like_it_with_itself": 3, "bond_lengths_ang": {"H": [1.09, 1.09, 1.09], "Si": [1.86]}, "height_over_the_clean_face's_outermost_heavy_atom_ang": 1.3, "binding_energy_eV": {"r²SCAN": 289.41, "HSE06": 289.43, "PBEsol": 289.43}, "shifts": [{"from": "free SiMe3(OMe)'s C bonded to 3 H and Si", "eV": {"r²SCAN": -0.4, "HSE06": -0.4, "PBEsol": -0.44}, "initial-state_part_in_r²SCAN_eV": 0.21, "final-state_part_in_r²SCAN_eV": -0.61}], "in_r²SCAN": {"bader_charge_without_and_with_the_hole_e": [-0.76, -1.41], "species'_gain_of_bader_electrons_with_the_hole": 0.04, "range_of_the_like_atoms'_initial-state_shifts_from_this_one_eV": [-0.02, 0.06], "correction_for_the_hole's_images_already_included_eV": 2.47}}, {"line": "C 1s", "atom": "C4", "which_is": "C in SiMe3(OMe) (which has no bond to the surface), bonded to 3 H and O", "atoms_like_it_with_itself": 1, "bond_lengths_ang": {"H": [1.09, 1.09, 1.09], "O": [1.43]}, "height_over_the_clean_face's_outermost_heavy_atom_ang": -0.8, "binding_energy_eV": {"r²SCAN": 291.74, "HSE06": 291.75, "PBEsol": 291.62}, "shifts": [{"from": "free SiMe3(OMe)'s C bonded to 3 H and O", "eV": {"r²SCAN": -0.39, "HSE06": -0.39, "PBEsol": -0.45}, "initial-state_part_in_r²SCAN_eV": 0.53, "final-state_part_in_r²SCAN_eV": -0.92}], "in_r²SCAN": {"bader_charge_without_and_with_the_hole_e": [0.55, -0.58], "species'_gain_of_bader_electrons_with_the_hole": 0.07, "correction_for_the_hole's_images_already_included_eV": 2.28}}], "agreement_of_the_functionals": {"shifts_whose_sign_they_agree_on": 5, "shifts_whose_sign_they_disagree_on": 0, "other_shifts_within_0.1_eV_of_zero_in_one_or_more": 1, "their_mean_span": "0.09 eV, or 13% of the shifts' mean size"}, "clean_face's_top_atoms'_binding_energies_in_r²SCAN_eV": ["O bonded to H and Si, 0.0 Å deep: 537.80", "O bonded to H and Si, 0.4 Å deep: 538.92", "Si bonded to 4 O, 1.7 Å deep: 108.88", "O bonded to 2 Si, 2.8 Å deep: 538.15"], "structure": {"about": "In Å, with z along the outward normal. The atoms with lines are numbered, and the rest of the species and the slab's nearest atoms follow.", "cell_ang": [[12.048, 0.0, 0.0], [-0.184, 12.041, 0.0], [0.0, 0.0, 23.0]], "atoms": ["Si1 0.00 0.00 0.00", "O2 -1.58 -0.39 -0.46", "C3 0.57 -1.28 1.23", "C4 -1.82 -1.74 -0.88", "C -0.10 1.69 0.76", "H -0.93 1.77 1.47", "H -0.22 2.47 0.01", "H 0.82 1.90 1.30", "H 0.64 -2.27 0.78", "H 1.57 -1.03 1.59", "H -0.09 -1.34 2.09", "C 1.11 -0.02 -1.49", "H 2.14 0.16 -1.16", "H 0.86 0.76 -2.21", "H 1.11 -0.98 -2.01", "H -1.03 -2.10 -1.53", "H -2.76 -1.76 -1.44", "H -1.91 -2.40 -0.02", "H -3.18 0.20 -0.25", "O -4.59 -2.98 -2.87", "O -1.29 -2.87 -4.07", "O -4.08 0.57 -0.40", "H -7.70 -1.10 -0.22", "O -1.28 2.40 -2.57", "H -4.39 -3.47 0.23", "O -0.97 4.73 -1.41", "O -4.12 -4.06 -0.47", "O -1.55 -0.21 -3.65", "O 0.88 2.24 -4.70", "Si -2.07 3.68 -1.93", "O -8.18 2.52 -0.88", "O -8.19 -2.03 -2.77", "O -3.10 3.02 -0.87", "O -8.01 -2.02 -0.11", "O -6.85 0.26 -0.69", "Si -2.07 1.34 -3.53", "Si -7.02 1.63 -1.56", "Si -1.95 -1.47 -4.62", "Si -5.02 -4.13 -1.81", "O -3.57 -1.52 -4.71", "O -7.35 1.25 -3.12", "Si -4.08 1.83 -1.42"]}, "run_times": ["the ground state of a slab in VASP, in PBEsol and then r²SCAN and then HSE06, with its answer to a field (119 atoms): 1,034 s on 16 vCPUs (Intel Xeon).", "a core hole of a slab in VASP, in PBEsol and then r²SCAN and then HSE06, 4 runs (119 atoms): 452 to 1,158 s each on 16 vCPUs (AMD EPYC, Intel Xeon)."]}